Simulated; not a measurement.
{"material": "amorphous Al₄₀Hf₃₈La₂₂ oxide", "nominal_atomic_percent": {"Al": 14.87, "Hf": 14.13, "La": 8.18, "O": 62.83}, "how_its_cells_were_made": "The learned potential PET-MAD-S 1.6 cooled 6 melts of about 100 atoms (starting temperature 3800 to 4400 K) at 84 to 97 K/ps, with its pressure corrected to DFT's, to 45% of their starting temperature, and then to 300 K in a few ps. VASP, in r²SCAN+rVV10 without spin, then relaxed each glass's atoms and volume at 0 K. Springs kept the hot anions from pairing. So fast a quench leaves more disorder than a real glass has, and the composition may really crystallise or unmix.", "cell": "Number 5 of 6. One cell's values scatter about the glass's.", "atoms_in_the_cell": {"Al": 14, "Hf": 14, "La": 8, "O": 61}, "structure": {"method": "A learned potential's quench, last relaxed in r²SCAN+rVV10 by our DFT code.", "cubic_cell_side_angstrom": 10.67, "positions_angstrom": {"Al": [[9.24, 10.38, 7.1], [0.98, 8.68, 10.66], [0.09, 7.55, 8.15], [6.8, 7.55, 1.11], [8.75, 9.56, 9.66], [4.0, 0.64, 2.55], [3.94, 3.66, 8.98], [10.08, 1.93, 9.01], [1.75, 0.66, 7.34], [4.23, 9.26, 0.15], [5.15, 5.04, 0.54], [8.06, 8.72, 3.67], [10.24, 4.43, 4.2], [2.32, 6.09, 10.38]], "Hf": [[7.04, 0.71, 4.4], [3.52, 7.62, 2.49], [2.64, 6.3, 5.15], [0.18, 6.76, 2.68], [10.11, 10.34, 1.87], [4.63, 9.31, 5.14], [2.26, 1.21, 10.35], [6.18, 8.46, 8.73], [9.9, 3.26, 1.68], [3.06, 8.3, 7.8], [0.66, 8.92, 5.24], [5.43, 5.27, 7.0], [2.72, 4.02, 2.06], [8.48, 3.11, 5.99]], "La": [[7.12, 4.63, 3.09], [7.91, 4.25, 9.44], [6.7, 1.2, 0.67], [4.29, 2.88, 5.04], [8.42, 6.78, 6.27], [0.94, 1.66, 4.33], [5.49, 0.99, 7.94], [0.91, 4.32, 7.47]], "O": [[7.55, 7.44, 2.65], [1.15, 1.86, 8.6], [6.8, 2.69, 4.83], [9.17, 2.89, 3.66], [8.64, 4.96, 4.98], [0.53, 5.89, 4.61], [4.59, 3.45, 7.34], [0.35, 0.07, 6.37], [0.44, 10.17, 3.7], [5.51, 5.05, 5.1], [9.88, 6.02, 7.98], [3.11, 5.63, 3.26], [2.58, 4.77, 9.19], [2.55, 4.46, 5.77], [9.94, 3.06, 10.33], [0.88, 10.46, 0.24], [10.19, 8.53, 9.51], [1.63, 7.41, 9.35], [1.75, 7.8, 3.67], [3.73, 0.27, 0.85], [4.37, 7.48, 4.35], [3.08, 2.08, 3.08], [4.94, 9.2, 7.21], [8.36, 0.9, 6.05], [7.5, 8.22, 10.3], [7.74, 9.58, 8.04], [5.32, 4.59, 9.53], [6.66, 5.81, 0.84], [3.75, 9.79, 3.35], [8.62, 10.51, 0.48], [2.63, 1.56, 6.16], [3.71, 5.97, 0.8], [1.23, 5.84, 1.13], [6.8, 9.21, 4.82], [2.69, 9.22, 5.89], [9.6, 8.01, 4.23], [2.63, 8.5, 0.81], [9.57, 0.32, 8.73], [4.84, 3.81, 1.77], [5.21, 8.34, 1.39], [9.4, 3.02, 7.84], [3.86, 6.63, 6.91], [6.97, 2.14, 9.27], [10.56, 3.36, 5.64], [5.54, 10.19, 9.85], [7.31, 4.36, 7.14], [9.86, 8.64, 6.82], [0.04, 1.5, 1.99], [1.36, 7.34, 6.8], [8.37, 10.38, 3.11], [5.72, 1.01, 2.83], [0.92, 3.77, 3.04], [2.05, 2.93, 0.55], [9.54, 5.21, 2.51], [4.29, 8.0, 9.45], [5.3, 0.6, 5.48], [6.61, 6.78, 7.75], [7.87, 3.22, 1.27], [2.49, 10.21, 8.54], [10.59, 8.34, 1.46], [3.88, 1.97, 9.38]]}}, "density": {"method": "The volume that VASP's r²SCAN+rVV10 gave after the learned potential's quench.", "known_error": "It was 4% from the measured density (root mean square) in 45 oxide glasses and dense films.", "g_per_cm3": 6.79}, "thermal_conductivity": {"method": "Calculated by the harmonic theory of Allen and Feldman, in r²SCAN+rVV10 without spin, by our plane-wave PAW DFT code. That relaxed the cell's atoms again at its volume, to 0.003 eV/Å, and found its force constants by perturbation theory, at 500 eV and Γ. They were interpolated to 4×4×4 wavevectors, with the long-ranged forces of the Born charges. A mode's diffusivity sums its couplings to the others by the heat flux, and we gave that sum's delta function a Gaussian's standard deviation of 1.2 meV, which is four spacings of the lower half of the modes. The modes have Bose–Einstein statistics, and the structure is frozen at every temperature. Anharmonicity, the long free paths of sound waves, any electrons' heat and a film's interfaces are left out.", "known_error": "It usually reads low, and it failed its check on films. For about 55 bulk oxide glasses at room temperature, it gave a median 0.8 of the measured value, and 0.65 to 1.1 for eight in ten. About a quarter of those were measured as diffusivities, which we multiplied by our own heat capacities. For 19 oxide and nitride films the median was 0.8 too, but that range was 0.5 to 1.6, and it predicted the changes between one laboratory's films no better than assuming none. In–Zn and In–Ga–Zn oxides read 0.45 to 0.75, and no oxide of Hf or Zr could be checked. Other temperatures are nearly unchecked, and the cold values can be much lower still, as Si₃N₄'s was at 100 K.", "at_300_k_w_per_m_k": 0.817, "along_x_y_and_z_at_300_k_w_per_m_k": [0.785, 0.784, 0.881], "by_temperature_w_per_m_k": {"100 K": 0.374, "150 K": 0.535, "200 K": 0.659, "250 K": 0.751, "300 K": 0.817, "400 K": 0.901, "500 K": 0.948, "600 K": 0.976}}, "dielectric_response": {"method": "Perturbation theory in r²SCAN+rVV10 by our DFT code, on a shifted 2×2×2 mesh, with the ions' part from the harmonic modes at Γ. One soft mode can dominate that part in a cell.", "known_error": "These weren't themselves checked against measurements. In 356 oxide cells both constants were a median 2% above those of a method in VASP, whose static constant erred by about 25% against measured oxides. That one was 1.6 to 1.8 times too high for five of nine films with much La or Zr, and only 0.4 to 0.6 of the four highest measured constants, those of Nb₂O₅, SrTa₂O₆, LaLuO₃ and a bismuth borate.", "electronic_dielectric_constant": 3.87, "static_dielectric_constant": 18.4, "mean_born_charges_e": {"Al": 2.87, "Hf": 4.88, "La": 4.13, "O": -2.32}}, "run_times": ["r²SCAN+rVV10 relaxation, perturbation theory with a field and Allen–Feldman sums in our DFT code (97 atoms): 539 s on 16 vCPUs (AMD EPYC)."]}